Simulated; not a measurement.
{"formula": "LiAl(PO4)(OH)", "space_group": "P-1", "property": "the electronic and static permittivities, Born charges and optical vibrations at Γ", "method": {"name": "the dielectric response, starting from the crystal as relaxed in BLYP", "program": "our DFT code", "run_in": "BLYP", "as_run": ["Our DFT code calculated the response to a field and the vibrations at Γ by perturbation theory in BLYP, for the relaxed crystal."], "by_quantity": ["birefringence: BLYP, of the electrons alone, at long wavelengths; in size", "refractive index: BLYP, of the electrons alone, at long wavelengths"], "in_general": "Perturbation theory gives the electronic permittivity and, except in most magnets, the Born charges. Where it can't take the ground state's functional, another stands in. Harmonic vibrations give the ions' part. Against measurements, r²SCAN's electronic permittivity was typically 5% off (HSE06's 2%), at worst 31% high or 66% low, and the top frequency 3%. Across 120 crystals, r²SCAN's static permittivity was typically 4% off below 20, and 21% above. Our DFT code gives the electrons' response and force constants. A repeat uses VASP. Our own scripts take slopes where runs give only forces or Berry phases, impose symmetry and sum rules, find the modes, and apply Gonze and Lee's formulas."}, "notes": ["Our DFT code calculated the response to a field and the vibrations at Γ by perturbation theory in BLYP, for the relaxed crystal."], "values": {"electronic_permittivity": 2.7, "static_permittivity": 7.8, "refractive_index": 1.643, "birefringence": 0.031, "lowest_optical_vibration_at_Γ_in_cm⁻¹": 134, "highest_vibration_at_Γ_without_the_longitudinal_shift_in_cm⁻¹": 3444, "highest_vibration_at_Γ_with_the_longitudinal_shift_in_cm⁻¹": 3466}, "structure": {"cell": {"a": 5.119, "b": 5.284, "c": 7.191, "alpha": 106.6, "beta": 109.3, "gamma": 97.82}, "sites": [["Li", "2i", 0.2486, 0.6074, 0.1809], ["Al", "1a", 0, 0, 0], ["Al", "1b", 0, 0, 0.5], ["H", "2i", 0.3367, 0.0661, 0.3441], ["P", "2i", 0.3269, 0.6433, 0.7666], ["O", "2i", 0.1287, 0.6789, 0.8931], ["O", "2i", 0.1375, 0.9559, 0.2741], ["O", "2i", 0.2643, 0.7967, 0.6093], ["O", "2i", 0.2979, 0.3352, 0.6589], ["O", "2i", 0.3538, 0.2455, 0.0791]], "relaxed_in": "BLYP", "starting_structure": "a measured one from the Crystallography Open Database"}, "notes_on_the_results": {"notes": ["Electronic permittivity ε∞, with the ions held: principal values of 2.65, 2.69 and 2.75, with a mean of 2.70. Well below the gap and above the vibrations, the mean gives a refractive index of 1.643, and the birefringence is 0.031.", "Born charges in e, as means over directions, with their range over an element's sites: Li +1.11, Al +3.18 to +3.29, H +0.53, P +3.41, O −1.72 to −1.48.", "Static permittivity, with the ions free and the cell held: principal values of 7.24, 7.82 and 8.21, with a mean of 7.76. Of the 5.06 that the ions add to the mean, 0.66 comes from the vibration at 417 cm⁻¹ (kinetic energy 48% Al, 37% O and 12% Li), 0.54 from that at 440 cm⁻¹ (63% O and 23% Al) and 0.51 from that at 343 cm⁻¹ (66% Al, 23% O and 10% Li). The lowest vibration that adds 0.1 or more is at 181 cm⁻¹ (65% O, 22% Li and 10% Al), and adds 0.24. The polar vibrations' mean frequency, weighted by what each adds and taken over inverse squares, is 333 cm⁻¹.", "Optical vibrations at Γ, without the longitudinal shift, run from 134 to 3444 cm⁻¹, and number 51. The lowest one's kinetic energy is 89% O and 10% P, and the highest one's 94% H. With the field that a long polar wave brings, the highest frequency in any direction is 3466 cm⁻¹."]}, "run_times": {"this_calculation": ["Our DFT code, BLYP DFPT Γ-point phonons, permittivity and Born charges with their ground state (18 atoms, 72 k-points, further k-points of its own for the field's response): 21 s on 16 vCPUs (AMD EPYC)."]}}